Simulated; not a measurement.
{"material": "amorphous SiO₂/largely crystalline HfO₂ with an oxide layer of 75% Nd and 25% In", "family": "dipole layers between amorphous silica and largely crystalline hafnia", "design": {"dopant": "In", "codopant": "Nd", "share": 75}, "added_cations_1e14_per_cm2": {"In": 1.81, "Nd": 5.44}, "method": "Learned potentials made this structure. NEP89 quenched the two films, and PET-MAD relaxed them, and then, with every mass set to 25 u, melted the middle of the stack at 5000 K, held it at 3200 K for 4.5 ps, cooled it to 1400 K in 9 ps and then to 100 K, and relaxed it. r²SCAN in our DFT code at 500 eV (PAW, Γ point, dipole correction) then relaxed it for up to 12 steps, towards 0.12 eV/Å. Atoms tagged 0 stayed where the potentials put them, and those tagged 2 moved as one body. The undoped stacks' and crystalline oxides' values were calculated beforehand in our DFT code, with the same PAW files. A threshold shift is the vacuum step of a blank, which is the same stack with a layer of HfO₂, less this stack's. The learned potential is poor for open 4f shells, so it melted La in place of Nd, and only the DFT relaxation tells the two apart. There Nd is trivalent, with its 4f electrons held in the core, so their levels are left out of the gap.", "check_against_measurements": "This method missed its check: for six elements, differences between mean shifts were 0.32 V off, where 0.25 was allowed and predicting no change gives 0.44. That supports a large change's direction, and not its size. The other quantities are unchecked. No measured shift was compared for In. No measured shift was compared for Nd.", "limits": "There is no silicon channel, gate metal or fixed charge, and the layer was put at the interface by hand. The potentials have no explicit long-range electrostatics. PET-MAD's energies favour large dipoles more than r²SCAN's do, so it probably exaggerates differences between layers. The slab's free faces can set its gap. The melt's height is fixed by an assumed volume for each oxide, which the added thickness mostly repeats.", "note": "This is one small glass. Its step scatters from glass to glass by 0.6 to 1.2 V, depending on the layer, so only the mean of many is a prediction. A state's shares are as our DFT code divides it among the atoms, and another division would give other shares.", "caution": "Some of these results are doubtful; see the notes after them.", "zero_of_the_shifts": "The blank only adds HfO₂ to HfO₂, which should shift nothing, yet its vacuum step lies 0.26 ± 0.05 V from that of the stack with no layer, for an unknown cause. So the zero of these shifts is unsure by about that much, and those from the blank were mostly more negative than the measured ones.", "threshold_shift_of_all_cells_V": {"mean": -0.506, "standard_error": 0.07, "cells": 128, "mean_from_the_stack_with_no_layer": -0.242}, "r2SCAN": {"vacuum_step_hafnia_less_silica_eV": -0.891, "slab_gap_eV": 3.278, "highest_filled_state_shares": {"O": 0.96, "Si": 0.01, "Hf": 0.03, "Nd": 0.01, "In": 0.01}, "lowest_empty_state_shares": {"O": 0.54, "Si": 0.07, "Hf": 0.0, "Nd": 0.02, "In": 0.37}, "threshold_shift_V": -1.108, "largest_force_left_eV_per_angstrom": 0.115, "dopants": {"In": {"effective_coordination_number": 4.27, "oxygen_bond_angstrom": 2.083, "share_of_its_oxygens_on_Si": 0.56, "share_of_its_oxygens_on_Hf": 0.44}, "Nd": {"effective_coordination_number": 4.46, "oxygen_bond_angstrom": 2.329, "share_of_its_oxygens_on_Si": 0.48, "share_of_its_oxygens_on_Hf": 0.52}}, "Si_O_Si_bridges": 40, "oxygens_on_one_Si": 15, "O_O_bonds": 0}, "HSE06_on_that_structure": {"vacuum_step_hafnia_less_silica_eV": -0.991, "slab_gap_eV": 4.42}, "structure_from_the_learned_potentials": {"cell_angstrom": [10.5, 10.5, 29.0], "elements": "O O O O Si O O Si O O O Si O O Si O O Si O O O O O O O O O O Si O Si O Si O O Si O Si O O O O Si O Si O O Si O O Si Si Si O O Si O O O O O Si Si O Si Si O Si Si Si O O O O O O O O O O O Hf Hf O Hf Hf O O O O O O O O O O O O O Hf O Hf O Hf O O O Hf O O O O Hf O O O O O Hf O Hf O Hf Hf Hf Hf Hf Hf Hf Hf O O O Hf Hf O O Hf O O O Hf O Hf Nd O O O O In Nd Nd O Nd O In O O O Nd O O Nd O", "tags": "10111101010011110011001101001001100010001001010101010111000000010100100111211111222121211122212122222212121112221111221211211111212212222222111211111111111111111111", "positions_angstrom": [[1.423, 1.726, 9.884], [8.316, 8.392, 5.247], [2.281, 3.97, 10.842], [4.156, 9.901, 16.228], [5.723, 10.395, 16.168], [3.52, 1.856, 11.81], [6.318, 6.711, 5.069], [5.009, 2.447, 11.325], [1.421, 1.264, 5.323], [6.294, 10.293, 10.228], [6.534, 1.057, 5.748], [5.37, 5.598, 5.76], [3.795, 9.923, 9.901], [4.133, 5.406, 9.61], [8.643, 7.275, 10.865], [8.216, 8.776, 9.817], [9.181, 1.003, 5.389], [1.27, 0.757, 8.62], [8.846, 0.708, 10.715], [6.474, 2.177, 11.966], [0.269, 9.429, 5.523], [5.67, 9.144, 5.555], [0.811, 4.099, 14.29], [3.184, 7.594, 8.654], [2.613, 5.385, 7.364], [4.143, 8.284, 13.005], [7.86, 4.992, 7.925], [8.038, 2.604, 7.105], [3.563, 4.938, 11.044], [3.978, 0.631, 5.524], [2.709, 4.539, 5.979], [9.174, 6.277, 9.732], [2.65, 8.8, 9.629], [3.137, 3.019, 6.277], [5.168, 0.045, 7.821], [8.206, 8.943, 8.148], [1.354, 9.685, 9.141], [0.126, 0.5, 5.906], [1.202, 4.577, 5.387], [2.591, 0.856, 7.693], [4.79, 4.046, 11.626], [9.595, 8.329, 7.569], [6.825, 8.054, 5.83], [3.187, 6.017, 12.192], [2.78, 1.459, 6.192], [4.976, 1.911, 9.762], [8.992, 4.563, 5.585], [0.018, 2.886, 13.547], [10.44, 6.802, 5.595], [5.886, 1.062, 15.108], [10.389, 5.257, 6.068], [2.766, 7.627, 12.522], [3.793, 6.082, 8.204], [0.989, 2.184, 12.377], [9.363, 3.635, 9.655], [7.721, 10.087, 10.921], [3.939, 5.173, 5.092], [8.042, 10.459, 7.582], [7.034, 8.044, 7.459], [0.086, 0.824, 7.518], [4.993, 6.322, 7.161], [9.786, 8.22, 5.954], [7.77, 4.099, 6.575], [7.321, 6.883, 11.643], [9.235, 4.966, 8.794], [5.023, 0.312, 9.388], [6.305, 4.276, 5.917], [5.329, 0.082, 6.198], [2.07, 2.404, 11.215], [7.97, 1.132, 6.47], [10.423, 5.112, 7.702], [2.253, 8.218, 11.084], [2.466, 8.687, 17.805], [1.939, 0.309, 19.204], [5.746, 6.972, 23.877], [2.874, 3.564, 16.575], [1.859, 3.256, 19.677], [7.203, 6.974, 20.089], [7.409, 2.273, 18.936], [4.872, 3.572, 20.215], [8.508, 1.72, 22.115], [1.788, 8.717, 23.503], [4.374, 10.468, 22.404], [4.091, 1.845, 18.451], [9.622, 3.47, 22.404], [5.793, 5.469, 19.862], [5.786, 5.215, 21.921], [9.93, 1.576, 14.298], [7.453, 5.001, 18.632], [10.036, 6.799, 20.187], [8.187, 6.966, 23.93], [2.936, 10.468, 23.928], [3.259, 5.218, 22.116], [2.361, 5.624, 18.935], [0.495, 6.97, 23.875], [9.817, 3.481, 20.252], [5.746, 3.468, 23.879], [0.538, 8.716, 21.918], [2.936, 3.468, 23.931], [1.787, 5.218, 23.503], [8.187, 10.467, 23.928], [7.04, 8.717, 23.505], [5.867, 4.036, 15.0], [1.788, 1.716, 23.504], [7.87, 6.695, 16.634], [0.536, 5.218, 21.917], [9.82, 0.022, 20.137], [8.657, 6.755, 18.623], [4.996, 5.106, 17.934], [3.259, 1.719, 22.115], [8.51, 8.717, 22.114], [8.507, 5.219, 22.113], [6.479, 5.201, 16.489], [4.995, 8.468, 18.257], [6.606, 9.101, 15.628], [10.085, 5.148, 18.117], [8.187, 3.469, 23.931], [5.786, 1.71, 21.922], [6.144, 8.719, 19.825], [0.536, 1.709, 21.919], [3.372, 3.832, 18.39], [10.088, 7.854, 17.468], [7.039, 1.716, 23.506], [8.334, 0.39, 18.658], [8.507, 8.74, 16.347], [0.744, 5.04, 19.818], [5.666, 1.613, 19.736], [0.64, 1.66, 19.81], [4.373, 3.469, 22.408], [8.848, 3.516, 18.183], [2.936, 6.967, 23.929], [5.787, 8.716, 21.921], [4.536, 10.339, 20.193], [9.624, 10.469, 22.402], [7.039, 5.218, 23.506], [3.259, 8.718, 22.114], [0.496, 3.47, 23.873], [4.374, 6.97, 22.405], [5.746, 10.469, 23.877], [0.495, 10.468, 23.875], [9.837, 7.905, 11.684], [3.718, 10.249, 18.246], [4.647, 6.984, 20.35], [9.624, 6.968, 22.402], [7.571, 2.342, 14.582], [6.046, 0.315, 17.752], [9.144, 3.506, 12.83], [8.136, 3.802, 16.359], [1.517, 7.778, 13.535], [3.881, 7.615, 16.658], [6.266, 7.896, 13.495], [3.541, 4.479, 14.738], [5.273, 6.545, 15.46], [10.341, 9.533, 13.038], [9.944, 1.815, 18.208], [8.404, 2.677, 11.108], [7.711, 9.604, 12.437], [8.629, 0.157, 16.681], [9.459, 8.275, 14.673], [0.389, 6.347, 15.367], [7.938, 8.78, 18.514], [2.516, 6.32, 15.754], [0.929, 8.65, 19.382], [7.026, 0.043, 20.188]]}, "structure_after_r2SCAN": {"cell_angstrom": [10.5, 10.5, 29.0], "elements": "O O O O Si O O Si O O O Si O O Si O O Si O O O O O O O O O O Si O Si O Si O O Si O Si O O O O Si O Si O O Si O O Si Si Si O O Si O O O O O Si Si O Si Si O Si Si Si O O O O O O O O O O O Hf Hf O Hf Hf O O O O O O O O O O O O O Hf O Hf O Hf O O O Hf O O O O Hf O O O O O Hf O Hf O Hf Hf Hf Hf Hf Hf Hf Hf O O O Hf Hf O O Hf O O O Hf O Hf Nd O O O O In Nd Nd O Nd O In O O O Nd O O Nd O", "tags": "10111101010011110011001101001001100010001001010101010111000000010100100111211111222121211122212122222212121112221111221211211111212212222222111211111111111111111111", "positions_angstrom": [[1.4, 1.722, 9.866], [8.316, 8.392, 5.247], [2.27, 3.915, 10.803], [4.161, 9.249, 16.013], [5.722, 9.742, 15.936], [3.484, 1.839, 11.841], [6.318, 6.711, 5.069], [4.966, 2.389, 11.304], [1.421, 1.264, 5.323], [6.281, 10.247, 10.221], [6.534, 1.057, 5.748], [5.37, 5.598, 5.76], [3.78, 9.889, 9.909], [4.134, 5.385, 9.601], [8.752, 7.296, 10.796], [8.185, 8.746, 9.799], [9.181, 1.003, 5.389], [1.27, 0.757, 8.62], [8.794, 0.662, 10.694], [6.426, 2.07, 11.915], [0.269, 9.429, 5.523], [5.67, 9.144, 5.555], [0.665, 3.786, 14.311], [3.191, 7.589, 8.626], [2.613, 5.385, 7.364], [4.185, 8.144, 12.913], [7.86, 4.992, 7.925], [8.038, 2.604, 7.105], [3.54, 4.888, 11.012], [3.978, 0.631, 5.524], [2.709, 4.539, 5.979], [9.284, 6.31, 9.664], [2.634, 8.768, 9.625], [3.137, 3.019, 6.277], [5.168, 0.045, 7.821], [8.206, 8.943, 8.148], [1.362, 9.678, 9.127], [0.126, 0.5, 5.906], [1.202, 4.577, 5.387], [2.591, 0.856, 7.693], [4.771, 3.993, 11.602], [9.595, 8.329, 7.569], [6.825, 8.054, 5.83], [3.13, 5.911, 12.181], [2.78, 1.459, 6.192], [4.916, 1.869, 9.747], [8.992, 4.563, 5.585], [-0.09, 2.602, 13.514], [10.44, 6.802, 5.595], [5.901, 0.318, 14.801], [10.389, 5.257, 6.068], [2.772, 7.538, 12.495], [3.793, 6.082, 8.204], [0.952, 2.101, 12.329], [9.342, 3.646, 9.67], [7.703, 10.024, 10.935], [3.939, 5.173, 5.092], [8.042, 10.459, 7.582], [7.034, 8.044, 7.459], [0.086, 0.824, 7.518], [4.993, 6.322, 7.161], [9.786, 8.22, 5.954], [7.77, 4.099, 6.575], [7.472, 6.768, 11.561], [9.235, 4.966, 8.794], [5.008, 0.264, 9.392], [6.305, 4.276, 5.917], [5.329, 0.082, 6.198], [2.035, 2.362, 11.204], [7.97, 1.132, 6.47], [10.423, 5.112, 7.702], [2.271, 8.117, 11.05], [2.516, 7.917, 17.585], [1.986, -0.476, 19.01], [5.849, 6.184, 23.569], [2.993, 2.898, 16.206], [1.912, 2.473, 19.272], [7.293, 6.196, 19.801], [7.494, 1.532, 18.672], [4.951, 2.802, 19.9], [8.612, 0.932, 21.806], [1.892, 7.929, 23.195], [4.478, 9.681, 22.096], [4.123, 1.079, 18.154], [9.725, 2.682, 22.096], [5.879, 4.688, 19.561], [5.89, 4.427, 21.613], [9.898, 1.172, 14.106], [7.539, 4.227, 18.354], [10.141, 6.04, 19.889], [8.291, 6.178, 23.621], [3.039, 9.68, 23.619], [3.362, 4.431, 21.807], [2.449, 4.849, 18.631], [0.598, 6.182, 23.567], [9.9, 2.708, 19.948], [5.849, 2.68, 23.57], [0.641, 7.928, 21.61], [3.039, 2.68, 23.623], [1.891, 4.43, 23.195], [8.29, 9.68, 23.619], [7.144, 7.929, 23.196], [5.829, 3.335, 14.71], [1.892, 0.928, 23.195], [7.926, 5.945, 16.388], [0.64, 4.431, 21.609], [9.887, -0.76, 19.834], [8.737, 5.963, 18.358], [5.081, 4.366, 17.62], [3.362, 0.932, 21.806], [8.614, 7.93, 21.806], [8.611, 4.431, 21.805], [6.524, 4.482, 16.174], [5.109, 7.751, 17.956], [6.584, 8.404, 15.457], [10.148, 4.386, 17.817], [8.29, 2.682, 23.622], [5.89, 0.922, 21.613], [6.238, 7.949, 19.544], [0.639, 0.921, 21.611], [3.451, 3.074, 18.03], [10.159, 7.115, 17.19], [7.142, 0.928, 23.197], [8.404, -0.344, 18.376], [8.461, 7.994, 16.145], [0.836, 4.267, 19.496], [5.737, 0.857, 19.42], [0.695, 0.913, 19.512], [4.476, 2.681, 22.099], [8.905, 2.753, 17.851], [3.039, 6.18, 23.62], [5.89, 7.928, 21.612], [4.625, 9.569, 19.911], [9.728, 9.681, 22.094], [7.142, 4.43, 23.197], [3.362, 7.93, 21.806], [0.599, 2.682, 23.565], [4.477, 6.182, 22.096], [5.849, 9.681, 23.568], [0.598, 9.68, 23.567], [9.924, 8.045, 11.522], [3.718, 9.494, 18.039], [4.749, 6.208, 20.037], [9.728, 6.181, 22.094], [7.45, 1.729, 14.245], [6.139, -0.356, 17.483], [9.021, 3.219, 12.854], [8.086, 3.017, 16.065], [1.549, 7.699, 13.536], [4.004, 6.974, 16.363], [6.254, 7.57, 13.314], [3.617, 3.99, 14.439], [5.38, 5.873, 15.097], [10.27, 9.324, 13.263], [10.005, 1.052, 17.903], [8.351, 2.617, 11.034], [7.664, 9.517, 12.448], [8.72, -0.602, 16.394], [9.395, 7.65, 14.453], [0.496, 5.961, 15.186], [8.03, 8.023, 18.265], [2.661, 5.789, 15.383], [0.907, 7.924, 19.091], [7.098, -0.712, 19.89]]}, "notes_on_the_results": {"known_limit": "Where our DFT code holds a lanthanide's 4f shell in the core, it uses pslibrary's PAW files with an added f projector. That projector was set by agreement with VASP, so a repeat in VASP isn't wholly independent. "}, "run_times": ["melt and quench of 2 cells with the learned potential PET-MAD, 64 runs (164 atoms): 2,383 to 6,488 s each on 4 vCPUs (AMD EPYC, Intel Xeon).", "r²SCAN relaxation in our DFT code, 128 runs (164 atoms): 178 to 1,226 s each on 16 vCPUs (AMD EPYC, Intel Xeon).", "HSE06 single point in our DFT code, 4 runs (164 atoms): 500 to 1,017 s each on 16 vCPUs (AMD EPYC, Intel Xeon)."]}